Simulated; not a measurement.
{"formula": "Na3CrCl6", "space_group": "P-31c", "property": "refractive index and optical absorption", "method": {"name": "r²SCAN+U by independent particles, moved to HSE06's gap, without excitons, local fields, phonons or spin–orbit coupling", "program": "dft", "known_error": "We have no test on magnets, and in our tests on 54 other crystals with direct gaps over 1.2 eV, it missed the refractive index measured below the gap by 3% on average."}, "notes": ["In a magnet one shift for all transitions is crude, and those within an ion's own shell, which colour many such crystals, are missing.", "The onsets share the error of HSE06's gap. In our tests on 44 magnetic insulators of 3d metals, HSE06 missed the measured gap, mostly an edge of absorption, by 0.7 eV on average, and was usually too wide.", "Coordinates of k are in the reciprocal axes of the conventional cell.", "The remaining notes are on the crystal's structure and ground state.", "In our tests on five chlorides and bromides, the gap in r²SCAN with a U was up to 1.5 eV too narrow.", "r²SCAN+U can choose the wrong magnetic order, or give one to a crystal that really has none."], "caution": "The crystal's structure or ground state is in some doubt; see the notes after the results.", "structure": {"cell": {"a": 6.801, "c": 12.055}, "sites": [["Na", "2a", 0, 0, 0.25], ["Na", "4f", "1/3", "2/3", 0.5408], ["Cr", "2c", "1/3", "2/3", 0.25], ["Cl", "12i", 0.0562, 0.379, 0.1344]], "relaxed_in": "r²SCAN+U (U = 1 eV on Cr)", "starting_structure": "a calculated one from the Materials Project"}, "values": {"refractive_index_at_long_wavelengths": 1.68, "electronic_permittivity": 2.83, "refractive_index_at_589_nm": 1.72, "refractive_index_at_589_nm_by_polarisation": {"across c": 1.71, "along c": 1.72}, "birefringence_at_long_wavelengths": 0.009, "birefringence_at_589_nm": 0.011, "abbe_number": 28, "onset_of_direct_absorption_at_1_per_μm_eV": 4.41, "onset_above_band_gap_eV": 0.05, "onset_of_direct_absorption_at_10_per_μm_eV": 4.68, "direct_absorption_at_589_nm_per_μm": 0, "efficiency_of_an_ideal_solar_cell_0.5_μm_thick_by_direct_absorption_percent": 0.0}, "ground_state": {"method": "r²SCAN+U", "program": "dft", "energy_above_hull_meV_per_atom": 2, "magnetic_order": "ferromagnetic", "kind_of_order_is_decided_in_this_method": false}, "notes_on_the_results": {"notes": ["Every transition is moved up by 1.25 eV, which makes the least direct gap 4.35 eV, as in HSE06. That is also its band gap.", "The transition across r²SCAN+U's least direct gap, at a point near k = (0.67, −0.33, 0.32), is forbidden or nearly so: its Kane energy 2|p|²/m is under 0.01 eV. The first transition at that point whose mean Kane energy is 1 eV or more lies 0.64 eV higher.", "The polarisations' onsets lie close together: their spread, from where one reaches 1 per μm to where all do, is 0.03 eV.", "Up to 11 eV, the mean ε₂, smoothed, has peaks of 1.8 at 5.1 eV, 4.8 at 6.5 eV and 1.8 at 8.2 eV.", "The remaining notes are on the crystal's structure and ground state.", "The magnetic order is undecided, since the lowest states are too close to rank with confidence.", "The gap depends on the order: in r²SCAN+U and on the same k-points, another state, with opposed spins and no net moment, has a gap that is 0.05 eV wider."]}, "run_times": {"this_property": ["HSE06 single point with band energies (20 atoms, 12 k-points, bands at 3 k-points, spin-polarised): 51 s on 16 vCPUs (AMD EPYC).", "r²SCAN+U single point with independent-particle optics, 2 runs (20 atoms, 108 k-points, spin-polarised): 30 s (1 k-point for the optics, 50 empty bands) and 9.2 min (99 empty bands) on 16 vCPUs (AMD EPYC).", "Together these used 2.8 vCPU-hours."]}}